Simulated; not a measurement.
{"formula": "SbTeI", "space_group": "C2/m", "property": "relaxed structure and ground state", "method": {"name": "r²SCAN", "program": "dft", "spin_orbit_shift_from": {"band gap": "r²SCAN+SOC", "formation energy": "r²SCAN+SOC"}, "in_general": "The crystal is relaxed with density functional theory in a plane-wave PAW code, using r²SCAN, a meta-GGA functional, with spin. DFT starts from a learned potential's guess (PET-MAD or PET-OMat) where that lies near the starting structure, and from the starting structure too where the guess goes far. A few collinear magnetic orders are tried wherever a moment survives, and the relaxation keeps the starting symmetry unless such an order lowers it. All this is at 0 K, for perfectly ordered crystals, without zero-point energy, spin–orbit coupling, a Hubbard U or long-range dispersion forces.", "caveats": ["It is sometimes given in P-1, a subgroup of this structure's C2/m."]}, "values": {"volume_Å3_per_atom": 37.79, "density_g_per_cm3": 5.51, "formation_energy_eV_per_atom": -0.266, "cohesive_energy_eV_per_atom": 2.29, "band_gap_eV": 1.01, "least_direct_gap_eV": 1.38, "formation_energy_with_spin_orbit_eV_per_atom": -0.252, "band_gap_with_spin_orbit_eV": 0.88, "magnetic_order": "none"}, "structure": {"cell": {"a": 14.339, "b": 4.289, "c": 9.625, "beta": 130}, "sites": [["Sb", "4i", 0.1312, 0, 0.259], ["Te", "4i", 0.1809, 0, 0.5957], ["I", "4i", 0.424, 0, 0.1369]], "relaxed_in": "r²SCAN", "starting_structure": "a measured one from the Crystallography Open Database", "before_relaxation": {"space_group": "C2/m", "cell": {"a": 13.676, "b": 4.228, "c": 9.194, "beta": 128.59}, "sites": [["Sb", "4i", 0.1342, 0, 0.2534], ["Te", "4i", 0.174, 0, 0.5944], ["I", "4i", 0.4184, 0, 0.1365]]}}, "measured": ["Measured at an unlisted temperature: a = 13.676 Å, b = 4.228 Å, c = 9.194 Å and β = 128.59° (Ibanez et al., Journal of Solid State Chemistry, 1983; COD 1008205). The relaxed volume is 9.1% larger. In the measured cell, the relaxed fractional coordinates put every atom within 0.09 Å of its measured place."], "notes_on_the_results": {"notes": ["Relaxed SbTeI: space group C2/m, 6 atoms in the primitive cell, 37.79 Å³ per atom, 5.51 g/cm³", "Neighbours: Sb has 3 Te (1 at 2.84 and 2 at 2.99 Å) and 2 I at 3.21 Å [SbTe₃I₂ square pyramid]. Te has 3 Sb (1 at 2.84 and 2 at 2.99 Å). I has 2 Sb at 3.21 Å (84° apart). The shortest Sb–Sb distance is 3.86 Å.", "The strongest bonds, judged by their lengths, form chains, and the shortest contact between those is Sb–Sb at 3.86 Å.", "Formation energy: −0.266 eV per atom, from rhombohedral Sb (space group R-3m), trigonal Te (space group P3_121) and solid I₂ (space group Cmce).", "Magnetism: no moments survive from a start with parallel spins.", "Band gap (r²SCAN): 1.01 eV, indirect, from a point near k = (0.01, 0.15, 0) to the zone-boundary point k = (0, 0, 0.5). The least direct gap is 1.38 eV, at the zone-boundary point k = (1, 0, −0.5). Here k is in the reciprocal axes of the conventional cell.", "Band gap in r²SCAN, with spin–orbit coupling: 0.88 eV, against 1.01 eV without it. With it the least direct gap is 1.15 eV.", "In r²SCAN the coupling raises the formation energy by 0.014 eV per atom, to −0.252."]}, "run_times": {"this_calculation": ["r²SCAN single point, 2 runs (6 atoms): 3 s (24 k-points) and 16 s (48 k-points, spin-polarised) on 4 vCPUs (AMD EPYC).", "r²SCAN relaxation (6 atoms, 81 k-points, 11 steps): 56 s on 4 vCPUs (AMD EPYC).", "r²SCAN relaxation (6 atoms, 200 k-points, 3 steps): 10 s on 16 vCPUs (AMD EPYC).", "r²SCAN single point with band energies, 3 runs (6 atoms, 48 k-points): from 5 s (bands at 15 k-points) to 35 s (bands at 89 k-points) on 4 vCPUs, summing to 46 s.", "r²SCAN+SOC single point with band energies (6 atoms, 24 k-points, bands at 12 k-points): 32 s on 4 vCPUs (AMD EPYC).", "r²SCAN+SOC single point with band energies (6 atoms, 24 k-points, with a search for the band edges over many further k-points): 3.8 min on 16 vCPUs (Intel Xeon).", "Together these used 73 vCPU-minutes."]}}